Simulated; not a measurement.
{"kind": "the pinning of a ferroelectric domain wall by a point defect", "material": "PbTiO₃", "phase": "the tetragonal perovskite (P4mm), whose non-polar parent is cubic", "condition": "on its own relaxed lattice", "wall": "head-to-tail 90° wall on (101)", "defect": "a proton bound to O, with a charge of +1", "site": "at (0.5, 0, 0.5) of the non-polar parent's cell", "method": "Plane-wave PAW DFT at 0 K, with no applied field and no zero-point energy, in our DFT code, whose builds are named with the runs below. The main method is r²SCAN+rVV10, on whose forces the structures were relaxed. The periodic cell has 260 sites and two walls, and is 37 Å long. Its vectors are held at the clean cell's for each place. The defect repeats every 9.6 Å along the wall, one to 89 Å², and every energy is for that area. A uniform background balances its charge, with no correction. Its images make a charged sheet, whose field can attract a wall that is more polarisable than a domain. One wall was put at 7 places, 1.4 Å apart. At each, the defect began on its own site, wherever the switching had carried that, and its diffusion wasn't searched. Deep in a domain the defect lies 10.0 Å or more from either wall. Each time DFT relaxed it, the learned potential PET-MAD then relaxed 11 shaken copies, and DFT tried the lowest other forms that it found, and those from the wall's other places, if any. These walls slide easily, so each was held in place by one weighted sum of the polar shifts about it, with steps that PET-MAD proposed, and the barriers are read from those seven energies, which makes them lower bounds. At the lowest place the wall was then let go. The values in r²SCAN, PBEsol, LDA and HSE06 are single points on the main method's structures, which tend to agree better than separate relaxations would. In one test such points' barriers in the LDA and HSE06 changed by 15 mJ/m² with the cell's length, which is more than this wall's whole barrier, so those aren't given. Our DFT code's energies are on a shifted 2×2×1 k-mesh, at a cutoff of 540 eV (510 in HSE06). Its search for lower electronic states was on for each of those points, which were closed shells, without spin.", "numerical_checks": "For 55 cases in AlN, GaN and ZnO, a cell of 1.5 or 2 times the area, with longer columns, changed 54 bindings by 0.012 eV on average (7% of their mean size, and 0.15 eV at most, though some under 0.04 eV rose by half or more), and one by 0.22 eV, or 46% (GaN's N vacancy with a charge of +3, which took another form in the wider cell). But the barrier through the defect, less the clean wall's, fell in 46 of the 47 that have one, on average by about 100% of its mean size, and in nine enough to change its sign. For three defects in PbTiO₃, at 2.25 times the area, those two changes were 27% and 87%. For six at HfO₂'s Pbca wall, at twice the area, they were 7% and 104%, and for a charged vacancy the second changed sign. At another of HfO₂'s (010) walls three bindings fell by 8 to 38%, most for a charged vacancy that had held the wall partway through a step. So barriers, and such bindings, hold only for the cell that is named. Other walls of fluorites, and the niobates, hadn't been compared so. In 16 cases VASP's bindings on the same structures differed by 4% on average. Three times as many shaken copies changed none of 15 defects in AlN, HfO₂ and PbTiO₃ by over 1 meV, but shakes can miss a lower form altogether. Only fluorites can have had such starts, and the method says if they did. ", "series": ["The head-to-tail 90° wall on (101), in PbTiO₃, on its own relaxed lattice, with a defect at (0.5, 0, 0.5) of the non-polar parent's cell, in a supercell of 260 sites, changing the defect"], "lab_check": "No measured barrier or binding energy was found, nor any directly measured wall energy, so those are unchecked. The check on walls' widths was missed. In the main method PbTiO₃'s 90° wall has a width 2ξ of 3.5 Å, against 10 to 15 Å imaged at room temperature (65 to 77% less), and its energy of 70 mJ/m² is 40% above an estimate from those images (both as quoted in arXiv:cond-mat/0109257). Its 180° wall on SrTiO₃'s lattice goes from −90% to +90% in 1.4 cells, against 2 to 3 (arXiv:2209.01912). BaTiO₃'s 90° wall couldn't be compared, since its unstrained tetragonal phase is unstable at 0 K. PbTiO₃'s c/a is 1.086 in the main method and 1.167 in plain r²SCAN, against 1.064 at room temperature (2 and 10% more; doi:10.1107/S2052520616005114). Fe paired with an oxygen vacancy pins walls more than Nb does, as the hardening of PZT suggests (PMC5458888).", "doubts": ["Some of these results are doubtful; see the notes after them."], "frame": "The wall lies in the xy plane, with the domain A above it and B below, and a step moves it upwards, so that B grows. From the non-polar parent, A's cations are shifted against its anions towards +x, and B's towards −x, and at a 90° wall both towards +z as well. A row is a line of atoms along x.", "meanings": "The binding energy is how far the lowest of the wall's places lies below the defect deep in the domain that it prefers. It's about zero or negative for a defect that repels the wall. The highest climb is the largest rise from any place to a later one as the wall passes, where steps beyond those calculated are taken to have the clean barrier.", "binding_energy_eV": {"r²SCAN+rVV10": 0.11, "r²SCAN": 0.113, "PBEsol": 0.109, "LDA": 0.134, "HSE06": 0.129}, "energy_deep_in_B_less_that_deep_in_A_eV": {"r²SCAN+rVV10": 0.0, "r²SCAN": 0.0, "PBEsol": 0.0, "LDA": 0.0, "HSE06": -0.001}, "clean_wall's_barrier_eV": {"r²SCAN+rVV10": 0.043, "r²SCAN": 0.047, "PBEsol": 0.047}, "highest_climb_to_pass_the_defect_upwards_and_downwards_eV": {"r²SCAN+rVV10": [0.153, 0.172], "r²SCAN": [0.16, 0.179], "PBEsol": [0.156, 0.159]}, "as_the_wall_passes": {"states": ["defect deep in A", "wall 4.3 Å below the proton's anion", "wall 2.9 Å below the proton's anion", "wall 1.0 Å below the proton's anion", "wall 0.1 Å below the proton's anion", "wall 1.4 Å above the proton's anion", "wall 2.7 Å above the proton's anion", "wall 4.2 Å above the proton's anion", "defect deep in B"], "energies_eV": {"r²SCAN+rVV10": [0.0, 0.061, 0.043, -0.111, -0.061, -0.059, -0.024, -0.044, 0.0], "r²SCAN": [0.0, 0.065, 0.05, -0.114, -0.061, -0.062, -0.022, -0.045, 0.0], "PBEsol": [0.0, 0.051, 0.037, -0.109, -0.063, -0.02, -0.042, 0.0], "LDA": [0.0, 0.082, -0.134, -0.073, -0.038, 0.0], "HSE06": [0.0, 0.081, -0.13, -0.074, -0.044]}}, "in_r²SCAN+rVV10": {"clean_wall_energy_mJ_per_m2": 69, "single_domain": {"lattice_Å": {"a": 3.875, "c": 4.21}, "change_of_polarisation_as_the_wall_passes_by_Berry_phases_µC_per_cm2": 142.2}, "deep_in_A": {"a proton bound to O": {"distances_to_the_nearest_counter_ions_Å": [0.97, 2.24], "Bader_charge": 0.54}, "furthest_move_of_a_host_atom": "Pb, by 0.21 Å"}, "deep_in_B": {"a proton bound to O": {"distances_to_the_nearest_counter_ions_Å": [0.97, 2.24], "Bader_charge": 0.54}, "furthest_move_of_a_host_atom": "Pb, by 0.21 Å"}, "at_the_lowest_of_the_wall's_places": {"a proton bound to O": {"distances_to_the_nearest_counter_ions_Å": [0.97, 2.14], "Bader_charge": 0.56}, "furthest_move_of_a_host_atom": "Pb, by 0.28 Å"}}, "from_the_last_filled_level_to_the_first_empty_one_on_the_k-mesh_deep_in_A_deep_in_B_and_at_the_lowest_place_eV": {"r²SCAN+rVV10": [2.31, 2.31, 2.35], "HSE06": [3.21, 3.21, 3.24], "with_the_walls_and_no_defect": {"r²SCAN+rVV10": 2.36, "HSE06": 3.27}}, "structure_in_r²SCAN+rVV10": {"about": "The atoms within 3.9 Å of the defect at the lowest of the wall's places, in Å from it.", "atoms": ["H 0.000 0.000 0.000", "O -0.803 0.001 0.546", "O 0.470 -1.940 -0.770", "O 0.470 1.941 -0.770", "Ti -0.831 -2.059 0.852", "Ti -0.830 2.061 0.852", "Pb -1.296 0.001 -2.127", "Pb 2.278 0.001 1.025", "O 0.524 -2.019 2.020", "O 0.524 2.020 2.020", "O 2.008 0.001 -2.254", "O -2.379 -1.923 -0.846", "O -2.379 1.923 -0.846", "Ti 1.804 -1.926 -1.973", "Ti 1.804 1.927 -1.973", "O -2.310 -1.869 1.999", "O -2.310 1.870 1.999", "Pb -3.656 0.001 0.972", "Pb -0.433 0.001 3.821"]}, "notes_on_the_results": {"doubts": ["The potential steps by 0.14 V at the wall, and the periodic cell distorts that, which can move this charged defect's energies by about 0.07 eV."]}, "run_times": ["r²SCAN+rVV10 relaxation of the unit cell in our DFT code, with starts or steps proposed by the learned potential PET-MAD, and its Berry phases (5 atoms): 31 s on 8 vCPUs (AMD EPYC).", "r²SCAN+rVV10 relaxations and elastic bands of a clean wall in our DFT code, with starts or steps proposed by the learned potential PET-MAD (65 atoms): 1,743 s on 8 vCPUs (AMD EPYC).", "r²SCAN+rVV10 single points in our DFT code, with a search for lower electronic states (65 atoms): 338 s on 8 vCPUs (AMD EPYC).", "r²SCAN+rVV10 relaxations of the clean wall in the defect's cell, in our DFT code, with starts or steps proposed by the learned potential PET-MAD (260 atoms): 1,475 s on 32 vCPUs (AMD EPYC).", "r²SCAN+rVV10 relaxations of the defect with the wall at one place, in our DFT code, with starts or steps proposed by the learned potential PET-MAD, 10 runs (261 atoms): 379 to 4,911 s each on 16 vCPUs (AMD EPYC, Intel Xeon).", "r²SCAN+rVV10 relaxations in our DFT code, where the defect's forms at the wall's places differed, from each other's (261 atoms): 30,695 s on 16 vCPUs (Intel Xeon).", "r²SCAN+rVV10 single points in our DFT code, with a search for lower electronic states, 2 runs (260 to 261 atoms): 1,454 to 11,523 s each on 16 vCPUs (AMD EPYC, Intel Xeon).", "r²SCAN single points in our DFT code, with a search for lower electronic states, 2 runs (260 to 261 atoms): 1,357 to 3,577 s each on 16 vCPUs (AMD EPYC).", "PBEsol single points in our DFT code, with a search for lower electronic states, 2 runs (260 to 261 atoms): 357 to 799 s each on 16 vCPUs (AMD EPYC).", "LDA single points in our DFT code, with a search for lower electronic states, 2 runs (260 to 261 atoms): 306 to 822 s each on 16 vCPUs (AMD EPYC).", "HSE06 single points in our DFT code, with a search for lower electronic states (260 atoms): 188 s on one H200.", "HSE06 single points in our DFT code, with a search for lower electronic states (261 atoms): 10,190 s on 32 vCPUs (Intel Xeon)."]}